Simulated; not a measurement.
{"material": "amorphous SiO₂/largely crystalline HfO₂ with an oxide layer of Sr, at 3.6×10¹⁴ cations/cm²", "family": "thinner and thicker dipole layers between amorphous silica and largely crystalline hafnia", "design": {"dopant": "Sr", "codopant": null, "share": 50, "cations": 4}, "added_cations_1e14_per_cm2": {"Sr": 3.63}, "method": "Learned potentials made this structure. NEP89 quenched the two films, and PET-MAD relaxed them, and then, with every mass set to 25 u, melted the middle of the stack at 5000 K, held it at 3200 K for 4.5 ps, cooled it to 1400 K in 9 ps and then to 100 K, and relaxed it. r²SCAN at 500 eV (PAW, Γ point, dipole correction) then relaxed it for up to 12 steps, towards 0.12 eV/Å. Atoms tagged 0 stayed where the potentials put them, and those tagged 2 moved as one body. The undoped stacks' and crystalline oxides' values were calculated beforehand in the DFT code, with the same PAW files. A threshold shift is the vacuum step of a blank, which is the same stack with a layer of HfO₂, less this stack's. The blank's layer has as many cations as this one. What HSE06 adds to the blank is taken from a blank with eight. No cell was tested for whether bonds still join the silica to the hafnia.", "check_against_measurements": "At this dose the method failed its check. With La, Al and Y, mean shifts from the blank were 0.165 V off, where predicting no shift gives 0.166, though the three came out in the measured order. From the stack with no layer, which wasn't the check's zero, they were 0.05 V off. The measured values were interpolated or scaled from other doses, and the other elements and quantities are unchecked at this one. Measured with Sr alone, in other stacks: the most negative of five caps of unknown dose (Kirsch et al., Applied Physics Letters, 2008), whose shifts were 0.25 to 0.6 V in size (Sivasubramani et al., VLSI Symposium 2007).", "limits": "There is no silicon channel, gate metal or fixed charge, and the layer was put at the interface by hand. The potentials have no explicit long-range electrostatics. PET-MAD's energies favour large dipoles more than r²SCAN's do, so it probably exaggerates differences between layers. The slab's free faces can set its gap. The melt's height is fixed by an assumed volume for each oxide, which the added thickness mostly repeats.", "note": "This is one small glass. Its step scatters from glass to glass by 0.6 to 1.2 V, depending on the layer, so only the mean of many is a prediction. A state's shares are as the DFT code divides it among the atoms, and another division would give other shares.", "zero_of_the_shifts": "The blank only adds HfO₂ to HfO₂, which should shift nothing, yet its vacuum step lies 0.21 ± 0.05 V from that of the stack with no layer, for an unknown cause. So the zero of these shifts is unsure by about that much, and those from the blank were mostly more negative than the measured ones.", "threshold_shift_of_all_cells_V": {"mean": -0.639, "standard_error": 0.076, "cells": 128, "mean_from_the_stack_with_no_layer": -0.425}, "r2SCAN": {"vacuum_step_hafnia_less_silica_eV": -0.913, "slab_gap_eV": 3.808, "highest_filled_state_shares": {"O": 0.94, "Si": 0.06, "Hf": 0.0, "Sr": 0.0}, "lowest_empty_state_shares": {"O": 0.63, "Si": 0.07, "Hf": 0.18, "Sr": 0.12}, "threshold_shift_V": -0.966, "largest_force_left_eV_per_angstrom": 0.788, "dopants": {"Sr": {"effective_coordination_number": 5.07, "oxygen_bond_angstrom": 2.54, "share_of_its_oxygens_on_Si": 0.36, "share_of_its_oxygens_on_Hf": 0.77}}, "Si_O_Si_bridges": 45, "oxygens_on_one_Si": 6, "O_O_bonds": 0}, "structure_from_the_learned_potentials": {"cell_angstrom": [10.5, 10.5, 28.0], "elements": "O Si Si O O Si Si O O Si O O O O O O Si Si O O O O O Si O O O O O Si O O Si Si Si O O O O O Si O Si O O Si O Si O O O O O O Si Si Si O Si O Si O O O O O Si Si Si O O O O O Hf O O O O O Hf O Hf O Hf O O O O Hf O O O O O Hf O Hf Hf O Hf O O Hf Hf O O O O Hf O O Hf O O Hf Hf O Hf Hf O Hf Hf O O O Hf O O O O Hf O Hf O O Hf Hf O O O O O O O Sr O Sr O Sr Sr O", "tags": "10001001011011011111001100001111101001110010110010011001110010110010011122221221212122121122222112222121121211221221121211111121211221122211111111111111", "positions_angstrom": [[2.486, 2.399, 10.863], [0.858, 0.258, 6.623], [0.683, 7.931, 6.275], [0.767, 7.976, 7.906], [6.389, 4.486, 14.233], [5.648, 7.048, 6.53], [1.409, 3.101, 6.688], [4.077, 8.102, 11.753], [6.904, 7.275, 5.478], [2.522, 2.75, 12.469], [10.286, 0.121, 12.171], [8.52, 2.298, 8.151], [6.197, 3.237, 11.94], [5.584, 0.548, 11.9], [2.857, 6.079, 7.995], [1.616, 1.634, 13.214], [5.214, 6.995, 11.276], [5.597, 1.985, 12.799], [1.882, 6.91, 11.776], [2.153, 8.796, 9.956], [10.346, 3.455, 6.43], [1.143, 9.414, 5.741], [6.493, 1.709, 14.106], [9.461, 9.38, 11.474], [4.306, 6.373, 5.874], [8.108, 4.556, 6.929], [7.948, 8.412, 7.562], [8.141, 2.042, 5.678], [7.116, 1.474, 10.096], [7.846, 2.752, 9.54], [6.522, 7.787, 11.528], [4.598, 6.434, 9.877], [8.878, 5.043, 10.86], [8.178, 8.204, 5.942], [6.695, 0.082, 10.743], [1.36, 10.481, 8.146], [1.685, 6.778, 5.747], [3.991, 3.851, 9.015], [6.23, 9.611, 9.529], [2.25, 9.617, 12.413], [8.206, 0.493, 6.231], [6.148, 6.028, 7.678], [6.368, 4.703, 12.649], [6.993, 0.261, 7.326], [5.135, 5.665, 12.251], [1.129, 0.096, 13.071], [1.627, 2.932, 8.275], [8.802, 3.104, 6.754], [10.068, 9.256, 9.954], [5.395, 8.51, 7.259], [6.852, 3.969, 9.18], [8.923, 3.433, 10.562], [7.962, 10.004, 11.54], [9.749, 0.4, 6.745], [2.838, 5.842, 6.401], [2.506, 3.36, 9.562], [1.115, 5.683, 12.509], [8.937, 4.974, 15.172], [6.639, 9.308, 7.994], [1.596, 1.596, 6.055], [2.517, 8.342, 11.449], [2.412, 4.269, 6.115], [9.526, 8.107, 12.444], [4.025, 2.466, 13.1], [9.667, 7.594, 5.752], [8.064, 9.692, 5.236], [3.523, 5.422, 9.286], [0.899, 9.18, 8.996], [7.376, 5.182, 8.246], [8.449, 5.797, 9.432], [1.972, 4.267, 12.782], [2.189, 4.888, 10.124], [4.536, 6.568, 20.952], [4.206, 8.317, 22.763], [3.057, 10.068, 22.337], [7.014, 4.818, 22.717], [6.155, 2.979, 16.72], [9.459, 8.32, 22.76], [7.057, 10.071, 20.758], [8.226, 1.42, 18.78], [0.393, 1.318, 21.231], [0.708, 6.351, 13.939], [5.65, 4.817, 21.239], [8.966, 1.841, 15.507], [3.06, 3.067, 22.335], [1.762, 4.823, 22.713], [1.115, 9.225, 16.896], [7.063, 6.562, 20.756], [8.857, 6.364, 17.743], [10.037, 4.975, 16.923], [4.533, 3.068, 20.944], [4.532, 10.07, 20.953], [9.784, 6.571, 20.947], [1.761, 1.318, 22.703], [9.458, 4.823, 22.764], [2.0, 6.511, 18.661], [0.99, 6.521, 16.833], [8.313, 6.568, 22.34], [5.648, 1.32, 21.242], [9.456, 1.314, 22.759], [8.312, 3.069, 22.345], [8.258, 8.449, 18.868], [1.808, 3.072, 20.751], [9.847, 8.299, 17.601], [1.866, 3.184, 18.586], [7.063, 3.068, 20.759], [9.018, 10.175, 17.182], [9.784, 3.072, 20.955], [0.61, 1.46, 18.961], [1.45, 8.131, 15.35], [9.778, 10.068, 20.942], [7.017, 8.317, 22.709], [7.585, 3.27, 15.391], [1.808, 10.065, 20.75], [1.812, 6.567, 20.751], [6.824, 2.925, 18.631], [7.069, 6.666, 18.65], [4.202, 1.322, 22.763], [4.841, 8.147, 17.007], [3.06, 6.567, 22.338], [6.212, 4.813, 19.122], [7.143, 10.109, 18.54], [9.681, 1.662, 17.446], [7.373, 7.891, 14.359], [0.519, 4.905, 19.036], [9.762, 7.907, 15.486], [0.399, 4.822, 21.236], [3.151, 2.11, 17.653], [1.765, 8.32, 22.707], [6.059, 9.731, 16.845], [0.581, 8.069, 19.149], [8.311, 10.067, 22.339], [7.014, 1.322, 22.718], [8.913, 6.844, 13.995], [5.801, 8.333, 19.059], [4.204, 4.814, 22.758], [0.397, 8.321, 21.232], [5.646, 8.319, 21.239], [0.79, 9.882, 14.452], [5.77, 1.25, 19.124], [8.549, 3.55, 17.464], [5.932, 6.566, 16.991], [7.833, 5.323, 12.141], [3.303, 7.944, 18.232], [0.607, 3.228, 16.934], [2.59, 10.342, 18.494], [10.277, 5.4, 11.595], [5.446, 8.962, 13.58], [3.537, 8.204, 15.362], [4.051, 3.813, 16.169], [8.648, 10.105, 14.723], [3.019, 4.857, 18.13]]}, "structure_after_r2SCAN": {"cell_angstrom": [10.5, 10.5, 28.0], "elements": "O Si Si O O Si Si O O Si O O O O O O Si Si O O O O O Si O O O O O Si O O Si Si Si O O O O O Si O Si O O Si O Si O O O O O O Si Si Si O Si O Si O O O O O Si Si Si O O O O O Hf O O O O O Hf O Hf O Hf O O O O Hf O O O O O Hf O Hf Hf O Hf O O Hf Hf O O O O Hf O O Hf O O Hf Hf O Hf Hf O Hf Hf O O O Hf O O O O Hf O Hf O O Hf Hf O O O O O O O Sr O Sr O Sr Sr O", "tags": "10001001011011011111001100001111101001110010110010011001110010110010011122221221212122121122222112222121121211221221121211111121211221122211111111111111", "positions_angstrom": [[2.373, 2.381, 10.847], [0.858, 0.258, 6.623], [0.683, 7.931, 6.275], [0.767, 7.976, 7.906], [6.23, 4.479, 14.131], [5.648, 7.048, 6.53], [1.409, 3.101, 6.688], [4.316, 8.249, 11.64], [6.904, 7.275, 5.478], [2.425, 2.742, 12.448], [10.381, 0.023, 11.96], [8.52, 2.298, 8.151], [6.09, 3.292, 11.826], [5.519, 0.58, 11.803], [2.857, 6.079, 7.995], [1.545, 1.596, 13.186], [5.375, 7.055, 11.081], [5.502, 2.022, 12.666], [2.096, 6.926, 11.902], [2.109, 8.793, 10.019], [10.346, 3.455, 6.43], [1.143, 9.414, 5.741], [6.402, 1.695, 13.958], [9.42, 9.323, 11.359], [4.306, 6.373, 5.874], [8.108, 4.556, 6.929], [7.948, 8.412, 7.562], [8.141, 2.042, 5.678], [7.22, 1.506, 10.16], [7.888, 2.785, 9.547], [6.83, 7.511, 10.813], [4.474, 6.48, 9.85], [8.912, 5.092, 10.809], [8.178, 8.204, 5.942], [6.693, 0.12, 10.722], [1.36, 10.481, 8.146], [1.685, 6.778, 5.747], [3.961, 3.849, 9.078], [6.188, 9.71, 9.494], [2.424, 9.639, 12.45], [8.206, 0.493, 6.231], [6.148, 6.028, 7.678], [6.319, 4.736, 12.557], [6.993, 0.261, 7.326], [5.214, 5.83, 12.18], [1.144, 0.037, 12.964], [1.627, 2.932, 8.275], [8.802, 3.104, 6.754], [9.99, 9.209, 9.834], [5.395, 8.51, 7.259], [6.852, 3.969, 9.18], [8.975, 3.476, 10.546], [7.932, 9.99, 11.547], [9.749, 0.4, 6.745], [2.838, 5.842, 6.401], [2.461, 3.363, 9.577], [1.117, 5.733, 12.469], [8.711, 4.915, 15.037], [6.639, 9.308, 7.994], [1.596, 1.596, 6.055], [2.694, 8.36, 11.455], [2.412, 4.269, 6.115], [9.458, 8.076, 12.36], [3.945, 2.453, 13.002], [9.667, 7.594, 5.752], [8.064, 9.692, 5.236], [3.465, 5.418, 9.302], [0.899, 9.18, 8.996], [7.376, 5.182, 8.246], [8.501, 5.777, 9.36], [1.893, 4.265, 12.759], [2.115, 4.892, 10.113], [4.08, 6.46, 20.79], [3.75, 8.21, 22.601], [2.602, 9.96, 22.175], [6.559, 4.71, 22.555], [5.882, 2.868, 16.539], [9.003, 8.213, 22.598], [6.602, 9.964, 20.595], [7.85, 1.284, 18.645], [-0.062, 1.211, 21.068], [0.584, 6.357, 13.872], [5.195, 4.71, 21.076], [8.763, 1.778, 15.356], [2.605, 2.96, 22.172], [1.307, 4.716, 22.551], [0.679, 9.178, 16.78], [6.608, 6.454, 20.593], [8.399, 6.273, 17.537], [9.69, 4.878, 16.833], [4.078, 2.96, 20.782], [4.076, 9.963, 20.79], [9.329, 6.464, 20.785], [1.306, 1.211, 22.541], [9.002, 4.716, 22.601], [1.528, 6.477, 18.55], [0.582, 6.457, 16.7], [7.858, 6.461, 22.178], [5.193, 1.213, 21.08], [9.0, 1.206, 22.596], [7.856, 2.962, 22.183], [7.802, 8.348, 18.685], [1.352, 2.964, 20.589], [9.4, 8.23, 17.413], [1.507, 3.123, 18.435], [6.608, 2.961, 20.597], [8.551, 10.088, 16.984], [9.328, 2.965, 20.793], [0.238, 1.365, 18.812], [1.118, 8.045, 15.255], [9.322, 9.961, 20.78], [6.561, 8.21, 22.547], [7.365, 3.192, 15.259], [1.352, 9.958, 20.588], [1.357, 6.46, 20.588], [6.467, 2.792, 18.478], [6.655, 6.544, 18.495], [3.747, 1.215, 22.601], [4.392, 8.039, 16.983], [2.604, 6.46, 22.176], [5.781, 4.684, 18.922], [6.725, 10.021, 18.353], [9.328, 1.55, 17.318], [7.091, 7.906, 13.986], [0.071, 4.833, 18.882], [9.419, 7.888, 15.301], [-0.057, 4.715, 21.074], [2.857, 2.112, 17.588], [1.309, 8.213, 22.545], [5.584, 9.609, 16.651], [0.082, 7.971, 18.997], [7.856, 9.96, 22.177], [6.559, 1.215, 22.556], [8.637, 6.808, 13.799], [5.368, 8.21, 18.895], [3.749, 4.706, 22.596], [-0.058, 8.214, 21.07], [5.191, 8.212, 21.076], [0.658, 9.797, 14.284], [5.373, 1.134, 18.94], [8.219, 3.428, 17.354], [5.424, 6.405, 16.858], [7.86, 5.274, 12.131], [2.827, 7.915, 18.159], [0.258, 3.133, 16.808], [2.204, 10.327, 18.352], [10.317, 5.527, 11.481], [5.038, 9.195, 13.866], [3.188, 8.118, 15.297], [3.984, 4.174, 16.304], [8.544, 10.103, 14.402], [2.614, 4.849, 18.123]]}, "run_times": ["melt and quench of 2 cells with the learned potential PET-MAD, 64 runs (152 atoms): 2,214 to 6,472 s each on 4 vCPUs (AMD EPYC, Intel Xeon).", "r²SCAN relaxation, 128 runs (152 atoms): 79 to 532 s each on 16 vCPUs (AMD EPYC, Intel Xeon).", "HSE06 single point, 4 runs (152 atoms): 392 to 471 s each on 16 vCPUs (AMD EPYC)."]}